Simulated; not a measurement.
{"series": "Guests put into the same voids of amorphous Ni₅₀Ta₅₀, in which only the guest changes", "guest": "Mo", "host": "amorphous Ni₅₀Ta₅₀", "what": "One extra Mo atom, put in turn into each cell's roomiest void and the roomiest that lies 4.5 Å or more from that, and the lowest way that was found out of the place in which it comes to rest. That can be the site of a host atom, which it has pushed away. These are single hops, often uphill or with neighbours moving too, and not a path across the film.", "method": "Plane-wave PAW DFT in our DFT code, in neutral cells at the host's own lattice, with a Gaussian smearing of 0.1 eV and no vibrational terms. r²SCAN relaxed the atoms to about 0.025 eV/Å, and ran climbing-image elastic bands to 0.06, at the one k-point (¼, ¼, ¼) and without the program's default test that a top has only one unstable direction. Its energies are single points with a search for lower electronic states, on a shifted 2×2×2 mesh, with a smooth cutoff centred on 510 eV, and are extrapolated to no smearing. PBEsol and RPBE have the same structures, scaled to the host's volume in that functional, with no relaxation or search of their own, so a very low barrier can come out negative. They start from r²SCAN's state, or for a foreign guest from V to Ni afresh, with a moment on it.", "search": "The learned potential PET-MAD-S 1.6 let the guest fall, up to six times, to any lower state that it found within 2 Å or behind a barrier under 0.3 eV. It then pulled it in up to 16 directions until it rested in a well 2 Å or more away, and relaxed up to six of those paths. r²SCAN ran up to four of the lowest. From r²SCAN's start, another learned potential then made bands to up to 32 points around the guest, and r²SCAN ran up to three of the lowest. Where r²SCAN met a lower start, both searches proposed again from there, for up to six rounds in all. r²SCAN's lowest band from the last start that moves the guest 1.8 Å or more is given, with any that ends in a well preferred.", "definitions": "The solution energy is the cell's with the guest, less the host's and that of an atom of the guest's element. Where the host relaxed to a lower state once the guest was taken out, that state is the reference (host_settled_by_eV). The barrier is the path's top over its start, and the top over the element is the sum of those two. Any settling of the glass along the path counts in its top and end. An element's reference is its crystal, relaxed in each functional: body-centred cubic Mo. A rate is (kT/h) exp(−barrier/kT), with that prefactor assumed, for a guest that is already at the start. It ignores the hop back, and so is no rate of diffusion. Neighbours lie within 0.45 Å of the sum of the two covalent radii. Charges and volumes are Bader's, and are null where the program warned of unstable basins at or beside the guest, and for Be, whose charges proved erratic. Moments are Hirshfeld's, and in a host that is otherwise no magnet a small one on the cell alone may be an artefact. atoms_near lists those within 3.6 Å of the guest, by their x, y and z from it in Å. band is at the one k-point, and gives each image's distance of the guest from its start in Å, and its energy in eV. Of the other bands, an unfinished one was usually stopped as too high, so its top is no saddle, and one to no well ends under 0.05 eV below its top. band's_warnings are the program's own codes. estimated_change_at_a_relaxed_volume_eV comes from the pressures and the bulk modulus, and isn't included in any value.", "lab_check": "This missed its check. In 16 scored cases in glasses of metals alone, the main method's mean barrier was on average 48% from the measured activation energy of diffusion (Hahn et al., 1987; Dörner and Mehrer, 1991; Sharma et al., 1994; Faupel et al., 2003; Rigoni et al., 2024), and too low in all, where our mark was 20%. So these single hops' barriers and rates shouldn't be taken for those of long-range diffusion. Changes between guests in one glass were off by a mean of 0.18 eV, or 65% of their measured size, and 8 of the 8 over 0.3 eV had the right sign. Ag's mean barrier in CuZr was 32% over a doubtful measurement that we had set aside beforehand. No solution energy was checked.", "known_errors": "Sites differ, so in nitrides and carbides a case's mean solution energy has a standard error of about 0.24 eV (34% of its typical size), and its mean barrier one of 0.23 eV (18%). In other hosts those are 0.16 eV (26%) and 0.18 eV (16%). A missed path leaves a barrier too high, and a missed site leaves a solution energy too high and usually its barrier too low. A settling of the glass that no run exposed counts as binding, and leaves a solution energy too low. The later rounds of the search lowered the first round's top by over 0.1 eV in 161 of 791 voids. In 5% of hops the motion across the top is chiefly the host's, so the barrier of the guest's own step may differ. In 15 cases, a search twice as hard from another seed moved 90 solution energies by a mean of 0.24 eV (31% of their mean size): 22 down and 14 up by over 0.1 eV, and at worst by 2.0. It moved 88 barriers by a mean of 0.29 eV (22% of their mean size): 22 down and 24 up by over 0.1 eV, and at worst by 2.5. It moved those 15 cases' mean barriers by a mean of 0.16 eV (12% of their mean size). Going from the one k-point to the mesh moved 1309 barriers of voids and vacancies by a mean of 0.05 eV (5% of their mean size), and a 3×3×3 mesh then moved 16 voids' barriers by a mean of 0.02 eV (1% of their mean size). VASP's r²SCAN, on the same structures, differed from 23 barriers by a mean of 0.005 eV (0.5% of their mean size). The test of a top's order left 13 voids' barriers unchanged, 12 of them in metallic glasses. Three more, in trial cells of nitrides, gave no comparison, as the repeat found a lower start. No larger cell was tried.", "the_host": {"cells": "3 periodic cells with no surface, chosen from four or five for a low energy and no strong Bragg peak, though so small a cell can be partly ordered or demixed. Learned potentials quenched them from the melt (NEP89, under 1 GPa, at about 2 and 8 K/ps). The learned PET-MAD-S 1.6 annealed each briefly and kept whichever of 450 or more local disturbances, swaps of unlike atoms among them, lowered it, and r²SCAN relaxed it to about zero stress. Such a glass can still settle further, and a deposited film can be more porous, less pure or crystalline.", "atoms_in_a_cell": {"Ni": 50, "Ta": 50}, "in_r²SCAN_without_spin": {"density_g_cm3": 13.91, "one_cell's_rough_bulk_modulus_GPa": 230, "states_at_the_Fermi_level_per_eV_and_atom": 0.83, "mean_Bader_charges_e": {"Ni": -0.81, "Ta": 0.81}}}, "over_the_voids": {"solution_energy_eV": {"count": 6, "mean": {"r²SCAN": 0.86, "PBEsol": 0.82, "RPBE": 0.8}, "r²SCAN's_range": [0.43, 1.21], "r²SCAN's_standard_error": 0.11, "methods'_agreement_beyond_0.05_eV": {"on_each_member's_sign": {"agree": 6, "disagree": 0}, "on_each_pair's_order": {"agree": 12, "disagree": 0, "too_close_to_tell": 3}}}, "barrier_eV": {"count": 6, "mean": {"r²SCAN": 1.49, "PBEsol": 1.42, "RPBE": 1.31}, "r²SCAN's_range": [0.96, 2.57], "r²SCAN's_standard_error": 0.26, "methods'_agreement_beyond_0.05_eV": {"on_each_member's_sign": {"agree": 6, "disagree": 0}, "on_each_pair's_order": {"agree": 14, "disagree": 0, "too_close_to_tell": 1}}}, "top_over_the_element_eV": {"count": 6, "mean": {"r²SCAN": 2.34, "PBEsol": 2.24, "RPBE": 2.11}, "r²SCAN's_range": [1.69, 3.5], "r²SCAN's_standard_error": 0.31, "methods'_agreement_beyond_0.05_eV": {"on_each_member's_sign": {"agree": 6, "disagree": 0}, "on_each_pair's_order": {"agree": 12, "disagree": 0, "too_close_to_tell": 3}}}}, "voids": [{"cell": 1, "took_the_site_of_a_host_atom": "Ni", "solution_energy_eV": {"r²SCAN": 0.8, "PBEsol": 0.83, "RPBE": 0.78}, "barrier_eV": {"r²SCAN": 1.11, "PBEsol": 0.92, "RPBE": 1.0}, "top_over_the_element_eV": {"r²SCAN": 1.91, "PBEsol": 1.75, "RPBE": 1.79}, "end_over_start_eV": {"r²SCAN": 1.0, "PBEsol": 0.91, "RPBE": 0.97}, "log10_of_the_hop's_rate_per_s": {"100 °C": {"r²SCAN": -2.0, "PBEsol": 0.5, "RPBE": -0.7, "spread": 2.5}, "400 °C": {"r²SCAN": 4.9, "PBEsol": 6.3, "RPBE": 5.6, "spread": 1.4}}, "in_r²SCAN": {"start's_distance_from_the_void_Å": 2.5, "at_the_start": {"neighbours": {"Ni": {"count": 6, "shortest_Å": 2.35, "mean_Å": 2.6}, "Ta": {"count": 7, "shortest_Å": 2.5, "mean_Å": 2.92}}, "charge_e": -0.03, "volume_Å³": 15.5, "moment_μB": 0.0, "atoms_near": "Ni 2.00 1.23 -0.14; Ni -1.77 1.48 0.56; Ta 0.14 -2.23 -1.13; Ni -0.15 2.32 -1.07; Ta 0.04 -1.82 2.00; Ni -0.36 0.52 -2.64; Ni 1.47 0.37 2.30; Ta -2.35 -1.49 0.54; Ta 0.37 2.38 1.52; Ni 2.23 -0.82 -1.59; Ta 2.76 -1.14 0.86; Ta -2.70 0.61 -1.51; Ta -1.48 0.15 2.97"}, "host_atoms_displaced_over_1_Å_at_the_start": {"Ni": 1}, "rise_in_the_cell's_pressure_on_insertion_GPa": 2.67, "estimated_change_at_a_relaxed_volume_eV": {"solution_energy": -0.14, "barrier": 0.01}, "at_the_top": {"neighbours": {"Ni": {"count": 5, "shortest_Å": 2.29, "mean_Å": 2.63}, "Ta": {"count": 8, "shortest_Å": 2.48, "mean_Å": 3.12}}, "charge_e": 0.25, "volume_Å³": 16.2, "moment_μB": 0.0, "atoms_near": "Ni 2.27 0.09 -0.31; Ta -1.71 -1.76 0.33; Ni -0.80 1.86 -1.57; Ni 1.25 1.98 1.16; Ni -1.13 1.52 1.84; Ta 0.79 0.15 -2.63; Ni 0.86 -2.13 1.95; Ta -2.22 -0.20 -2.23; Ta -0.34 -0.56 3.16; Ta -0.40 -2.34 -2.29; Ta -2.85 1.65 -0.05; Ta 1.73 2.65 -1.19; Ta 2.55 -0.03 2.24; Ni -0.57 3.34 0.27; Ni 2.86 -1.97 0.83"}, "moving_most_across_the_top": "the guest", "at_the_end": {"neighbours": {"Ni": {"count": 6, "shortest_Å": 2.23, "mean_Å": 2.72}, "Ta": {"count": 8, "shortest_Å": 2.43, "mean_Å": 3.05}}, "charge_e": 0.09, "volume_Å³": 16.1, "moment_μB": 0.0}, "jump_Å": 2.23, "neighbours_left_behind": 6, "other_atoms_that_moved_over_1_Å": ["Ta 1.8", "Ni 1.7", "Ni 1.3"], "band": [[0.0, 0.0], [0.0, 0.12], [0.1, 0.44], [0.1, 0.39], [0.4, 0.75], [1.0, 0.8], [1.4, 0.6], [1.4, 0.93], [1.8, 1.04], [2.1, 0.92], [2.2, 0.86]], "other_bands'_tops_eV": ["1.34", "1.32 (unfinished)", "1.35 (unfinished)", "1.67 (unfinished)", "1.85 (unfinished)"], "moved_with_spin": false, "rise_in_the_cell's_pressure_from_start_to_top_GPa": -0.09}}, {"cell": 1, "took_the_site_of_a_host_atom": "Ni", "solution_energy_eV": {"r²SCAN": 1.02, "PBEsol": 0.97, "RPBE": 0.98}, "barrier_eV": {"r²SCAN": 0.96, "PBEsol": 0.83, "RPBE": 0.77}, "top_over_the_element_eV": {"r²SCAN": 1.98, "PBEsol": 1.8, "RPBE": 1.75}, "end_over_start_eV": {"r²SCAN": 0.53, "PBEsol": 0.57, "RPBE": 0.52}, "log10_of_the_hop's_rate_per_s": {"100 °C": {"r²SCAN": -0.1, "PBEsol": 1.6, "RPBE": 2.5, "spread": 2.6}, "400 °C": {"r²SCAN": 6.0, "PBEsol": 6.9, "RPBE": 7.4, "spread": 1.4}}, "in_r²SCAN": {"start's_distance_from_the_void_Å": 1.1, "at_the_start": {"neighbours": {"Ni": {"count": 6, "shortest_Å": 2.42, "mean_Å": 2.77}, "Ta": {"count": 8, "shortest_Å": 2.55, "mean_Å": 2.97}}, "charge_e": -0.26, "volume_Å³": 16.3, "moment_μB": 0.0, "atoms_near": "Ni -2.32 0.09 0.66; Ni 0.20 -0.45 -2.41; Ta 1.03 -1.73 1.57; Ta -0.63 1.92 -1.65; Ta 1.51 2.15 0.40; Ta -0.47 0.99 2.49; Ni 0.33 -2.52 -1.02; Ta 2.49 -1.19 -1.07; Ni -2.26 -0.22 -1.91; Ni 2.58 0.10 1.58; Ni -1.49 2.50 0.83; Ta -2.17 -2.13 -0.13; Ta 2.40 1.28 -2.28"}, "host_atoms_displaced_over_1_Å_at_the_start": {"Ni": 2}, "rise_in_the_cell's_pressure_on_insertion_GPa": 2.38, "estimated_change_at_a_relaxed_volume_eV": {"solution_energy": -0.11, "barrier": -0.02}, "at_the_top": {"neighbours": {"Ni": {"count": 4, "shortest_Å": 2.46, "mean_Å": 2.59}, "Ta": {"count": 7, "shortest_Å": 2.43, "mean_Å": 2.82}}, "charge_e": -0.4, "volume_Å³": 16.0, "moment_μB": 0.0, "atoms_near": "Ta 0.01 -1.83 1.61; Ni -0.62 -0.57 -2.31; Ni -2.44 0.05 0.46; Ta 0.94 2.31 0.68; Ta -1.31 1.75 -1.41; Ta 1.87 -1.42 -1.15; Ni 1.90 -0.01 1.85; Ni -0.43 -2.57 -0.89; Ta -0.94 0.83 2.49; Ta 1.79 1.18 -2.15; Ni 3.32 0.68 0.00; Ni -2.17 2.47 0.98; Ni -3.01 -0.45 -1.82"}, "moving_most_across_the_top": "the guest", "at_the_end": {"neighbours": {"Ni": {"count": 5, "shortest_Å": 2.45, "mean_Å": 2.76}, "Ta": {"count": 8, "shortest_Å": 2.59, "mean_Å": 2.97}}, "charge_e": -0.2, "volume_Å³": 17.0, "moment_μB": 0.0}, "jump_Å": 3.17, "neighbours_left_behind": 7, "other_atoms_that_moved_over_1_Å": ["Ta 2.4", "Ta 2.4", "Ta 1.8", "Ta 1.7"], "band": [[0.0, 0.0], [0.1, 0.35], [0.8, 1.06], [1.5, 0.77], [1.8, 0.93], [2.3, 0.78], [2.9, 0.79], [3.2, 0.43], [3.1, 0.96], [3.1, 0.86], [3.2, 0.57]], "band's_warnings": ["neb_end_point"], "other_bands'_tops_eV": ["1.91", "1.98", "2.15 (unfinished)", "2.22 (unfinished)", "2.40 (unfinished)"], "moved_with_spin": false, "rise_in_the_cell's_pressure_from_start_to_top_GPa": 0.23}}, {"cell": 2, "took_the_site_of_a_host_atom": "Ta", "solution_energy_eV": {"r²SCAN": 0.43, "PBEsol": 0.38, "RPBE": 0.45}, "barrier_eV": {"r²SCAN": 1.26, "PBEsol": 1.29, "RPBE": 1.09}, "top_over_the_element_eV": {"r²SCAN": 1.69, "PBEsol": 1.67, "RPBE": 1.54}, "end_over_start_eV": {"r²SCAN": 0.88, "PBEsol": 0.92, "RPBE": 0.71}, "log10_of_the_hop's_rate_per_s": {"100 °C": {"r²SCAN": -4.1, "PBEsol": -4.5, "RPBE": -1.8, "spread": 2.7}, "400 °C": {"r²SCAN": 3.7, "PBEsol": 3.5, "RPBE": 5.0, "spread": 1.5}}, "in_r²SCAN": {"start's_distance_from_the_void_Å": 1.7, "at_the_start": {"neighbours": {"Ni": {"count": 5, "shortest_Å": 2.7, "mean_Å": 2.87}, "Ta": {"count": 8, "shortest_Å": 2.57, "mean_Å": 2.88}}, "charge_e": -0.33, "volume_Å³": 17.5, "moment_μB": 0.0, "atoms_near": "Ta -1.46 -1.51 1.48; Ta 1.56 1.23 -1.64; Ni 2.46 -0.91 -0.65; Ta -1.61 -1.24 -1.82; Ni -0.48 2.64 -0.50; Ta 2.31 0.51 1.46; Ni 1.22 -1.88 1.71; Ta 0.58 -2.71 -0.62; Ni 0.93 -1.08 -2.55; Ta -2.84 0.86 0.17; Ni 1.39 2.71 0.83; Ta -1.26 1.13 2.67; Ta -2.04 1.60 -2.18"}, "host_atoms_displaced_over_1_Å_at_the_start": {"Ni": 2, "Ta": 2}, "rise_in_the_cell's_pressure_on_insertion_GPa": 2.42, "estimated_change_at_a_relaxed_volume_eV": {"solution_energy": -0.11, "barrier": -0.06}, "at_the_top": {"neighbours": {"Ni": {"count": 4, "shortest_Å": 2.61, "mean_Å": 2.7}, "Ta": {"count": 7, "shortest_Å": 2.45, "mean_Å": 2.7}}, "charge_e": -0.59, "volume_Å³": 16.7, "moment_μB": 0.0, "atoms_near": "Ta -1.54 0.22 1.90; Ta 0.72 -0.29 -2.35; Ta 2.53 -0.22 0.26; Ni 1.60 2.01 -0.45; Ni -0.41 1.91 -1.78; Ni -0.90 2.48 0.52; Ta -1.38 -2.33 0.30; Ta -2.57 0.09 -0.95; Ni 1.21 -2.58 0.29; Ta 1.18 1.56 2.22; Ta 0.83 -1.39 2.48"}, "moving_most_across_the_top": "Ta, 2.5 Å from the guest", "at_the_end": {"neighbours": {"Ni": {"count": 4, "shortest_Å": 2.55, "mean_Å": 2.66}, "Ta": {"count": 7, "shortest_Å": 2.4, "mean_Å": 2.68}}, "charge_e": -0.69, "volume_Å³": 16.5, "moment_μB": 0.0}, "jump_Å": 1.82, "neighbours_left_behind": 5, "other_atoms_that_moved_over_1_Å": ["Ni 2.0", "Ta 1.7", "Ta 1.4", "Ni 1.1"], "band": [[0.0, 0.0], [0.4, 0.25], [0.9, 0.37], [1.0, 0.28], [1.0, 0.45], [1.0, 0.6], [1.1, 0.67], [1.3, 0.99], [1.5, 1.28], [1.7, 1.09], [1.8, 0.9]], "other_bands'_tops_eV": ["2.54 (unfinished)", "2.72 (unfinished)", "3.21 (unfinished)", "3.41 (unfinished)", "3.48 (unfinished)"], "moved_with_spin": false, "rise_in_the_cell's_pressure_from_start_to_top_GPa": 0.54}}, {"cell": 2, "took_the_site_of_a_host_atom": "Ni", "solution_energy_eV": {"r²SCAN": 0.74, "PBEsol": 0.73, "RPBE": 0.76}, "barrier_eV": {"r²SCAN": 1.13, "PBEsol": 1.02, "RPBE": 0.96}, "top_over_the_element_eV": {"r²SCAN": 1.86, "PBEsol": 1.75, "RPBE": 1.72}, "end_over_start_eV": {"r²SCAN": 0.34, "PBEsol": 0.29, "RPBE": 0.16}, "log10_of_the_hop's_rate_per_s": {"100 °C": {"r²SCAN": -2.3, "PBEsol": -0.8, "RPBE": -0.1, "spread": 2.2}, "400 °C": {"r²SCAN": 4.7, "PBEsol": 5.5, "RPBE": 6.0, "spread": 1.3}}, "in_r²SCAN": {"start's_distance_from_the_void_Å": 1.4, "at_the_start": {"neighbours": {"Ni": {"count": 4, "shortest_Å": 2.47, "mean_Å": 2.73}, "Ta": {"count": 9, "shortest_Å": 2.59, "mean_Å": 2.97}}, "charge_e": -0.41, "volume_Å³": 17.3, "moment_μB": 0.0, "atoms_near": "Ni -1.11 1.66 -1.46; Ta 1.03 -2.14 -1.03; Ni 1.64 -0.18 2.01; Ta -0.68 1.06 2.40; Ta -0.30 -1.88 1.96; Ni -0.10 2.75 0.21; Ta -2.56 -0.59 0.86; Ta -1.25 -0.81 -2.35; Ta 2.92 -0.06 -0.17; Ta 1.23 1.16 -2.44; Ni 1.77 2.05 1.48; Ni 2.16 -2.52 1.28; Ta -2.77 2.22 0.33"}, "host_atoms_displaced_over_1_Å_at_the_start": {"Ni": 1, "Ta": 1}, "rise_in_the_cell's_pressure_on_insertion_GPa": 2.46, "estimated_change_at_a_relaxed_volume_eV": {"solution_energy": -0.12, "barrier": -0.03}, "at_the_top": {"neighbours": {"Ni": {"count": 5, "shortest_Å": 2.49, "mean_Å": 2.68}, "Ta": {"count": 8, "shortest_Å": 2.49, "mean_Å": 3.07}}, "charge_e": -0.11, "volume_Å³": 17.0, "moment_μB": 0.0, "atoms_near": "Ta -0.18 0.74 -2.37; Ni -2.32 0.59 -0.71; Ni 0.30 -0.85 2.33; Ni 0.09 1.57 2.05; Ta 2.17 -1.29 0.57; Ta -0.27 -2.72 -0.37; Ni -1.54 2.31 0.45; Ta 0.90 2.67 -0.18; Ni 2.74 1.10 0.69; Ta -2.39 -1.58 -1.89; Ta -1.96 0.25 2.84; Ta 2.14 -1.64 -2.17; Ta 2.79 1.19 -1.88"}, "moving_most_across_the_top": "Ni, 2.5 Å from the guest", "at_the_end": {"neighbours": {"Ni": {"count": 5, "shortest_Å": 2.51, "mean_Å": 2.66}, "Ta": {"count": 8, "shortest_Å": 2.47, "mean_Å": 2.96}}, "charge_e": -0.22, "volume_Å³": 16.2, "moment_μB": 0.0}, "jump_Å": 2.02, "neighbours_left_behind": 5, "other_atoms_that_moved_over_1_Å": ["Ni 2.5", "Ni 1.6", "Ni 1.3"], "band": [[0.0, 0.0], [0.7, 0.72], [1.4, 0.96], [1.5, 1.0], [1.8, 0.92], [2.0, 0.7], [2.0, 0.33]], "other_bands'_tops_eV": ["1.61 (unfinished)", "1.69 (unfinished)", "1.90 (unfinished)", "2.19 (unfinished)", "2.34 (unfinished)"], "moved_with_spin": false, "rise_in_the_cell's_pressure_from_start_to_top_GPa": 0.34}}, {"cell": 3, "took_the_site_of_a_host_atom": "Ni", "solution_energy_eV": {"r²SCAN": 0.93, "PBEsol": 0.8, "RPBE": 0.77}, "barrier_eV": {"r²SCAN": 2.57, "PBEsol": 2.63, "RPBE": 2.31}, "top_over_the_element_eV": {"r²SCAN": 3.5, "PBEsol": 3.44, "RPBE": 3.08}, "end_over_start_eV": {"r²SCAN": 0.26, "PBEsol": 0.15, "RPBE": 0.13}, "log10_of_the_hop's_rate_per_s": {"100 °C": {"r²SCAN": -21.8, "PBEsol": -22.7, "RPBE": -18.3, "spread": 4.4}, "400 °C": {"r²SCAN": -6.1, "PBEsol": -6.6, "RPBE": -4.1, "spread": 2.5}}, "in_r²SCAN": {"start's_distance_from_the_void_Å": 1.9, "at_the_start": {"neighbours": {"Ni": {"count": 5, "shortest_Å": 2.48, "mean_Å": 2.59}, "Ta": {"count": 8, "shortest_Å": 2.7, "mean_Å": 2.97}}, "charge_e": -0.07, "volume_Å³": 16.2, "moment_μB": 0.0, "atoms_near": "Ni 1.02 0.83 -2.11; Ni 2.33 0.91 -0.02; Ni 0.16 -1.67 -1.96; Ni -1.93 -0.17 1.74; Ta 1.49 -0.46 2.20; Ta -2.10 -1.74 -0.20; Ta -0.37 1.91 1.98; Ni -0.49 -2.13 1.74; Ta -2.49 1.35 -0.21; Ta -1.45 0.32 -2.52; Ta 0.72 2.97 -0.38; Ta 2.57 -1.58 -0.81; Ta 0.25 -3.58 -0.25"}, "host_atoms_displaced_over_1_Å_at_the_start": {"Ni": 1}, "rise_in_the_cell's_pressure_on_insertion_GPa": 2.5, "estimated_change_at_a_relaxed_volume_eV": {"solution_energy": -0.12, "barrier": -0.12}, "at_the_top": {"neighbours": {"Ni": {"count": 5, "shortest_Å": 2.32, "mean_Å": 2.65}, "Ta": {"count": 6, "shortest_Å": 2.56, "mean_Å": 2.82}}, "charge_e": -0.09, "volume_Å³": 16.1, "moment_μB": 0.0, "atoms_near": "Ni 1.59 -1.28 -1.11; Ni 2.49 0.23 0.47; Ta -2.47 0.66 -0.19; Ni -1.51 -0.70 2.02; Ta 1.06 2.46 0.16; Ta -1.18 -0.80 -2.30; Ta 0.06 1.18 2.44; Ni -0.74 1.74 -2.00; Ta -1.58 -2.30 0.21; Ni -1.49 2.53 0.72; Ni 1.79 1.56 -2.22; Ni 0.03 -2.83 -1.86; Ta 1.80 -1.11 2.75; Ni -0.03 -2.75 2.23"}, "moving_most_across_the_top": "Ni, 2.3 Å from the guest", "at_the_end": {"neighbours": {"Ni": {"count": 5, "shortest_Å": 2.49, "mean_Å": 2.56}, "Ta": {"count": 7, "shortest_Å": 2.64, "mean_Å": 2.87}}, "charge_e": -0.11, "volume_Å³": 15.9, "moment_μB": 0.0}, "jump_Å": 4.02, "neighbours_left_behind": 10, "other_atoms_that_moved_over_1_Å": ["Ni 2.8", "Ni 2.5", "Ta 1.7", "Ni 1.2", "Ni 1.2", "Ta 1.2", "Ni 1.2", "Ni 1.1", "Ta 1.1", "Ni 1.1"], "band": [[0.0, 0.0], [0.3, 0.75], [0.9, 2.51], [1.2, 2.01], [1.7, 0.24], [2.0, 1.26], [2.8, 2.24], [3.1, 1.28], [3.2, 1.78], [3.7, 1.34], [4.0, 0.26]], "band's_warnings": ["neb_end_point"], "other_bands'_tops_eV": ["2.86", "2.95", "3.34", "4.16 (unfinished)"], "moved_with_spin": false, "rise_in_the_cell's_pressure_from_start_to_top_GPa": 1.02}}, {"cell": 3, "took_the_site_of_a_host_atom": "Ni", "solution_energy_eV": {"r²SCAN": 1.21, "PBEsol": 1.2, "RPBE": 1.07}, "barrier_eV": {"r²SCAN": 1.91, "PBEsol": 1.83, "RPBE": 1.73}, "top_over_the_element_eV": {"r²SCAN": 3.13, "PBEsol": 3.03, "RPBE": 2.8}, "end_over_start_eV": {"r²SCAN": 1.52, "PBEsol": 1.38, "RPBE": 1.34}, "log10_of_the_hop's_rate_per_s": {"100 °C": {"r²SCAN": -13.0, "PBEsol": -11.8, "RPBE": -10.5, "spread": 2.5}, "400 °C": {"r²SCAN": -1.2, "PBEsol": -0.5, "RPBE": 0.2, "spread": 1.4}}, "in_r²SCAN": {"start's_distance_from_the_void_Å": 1.5, "at_the_start": {"neighbours": {"Ni": {"count": 4, "shortest_Å": 2.67, "mean_Å": 2.81}, "Ta": {"count": 9, "shortest_Å": 2.5, "mean_Å": 2.93}}, "charge_e": -0.45, "volume_Å³": 17.1, "moment_μB": 0.0, "atoms_near": "Ta 1.28 -1.06 -1.87; Ta -1.01 0.43 2.33; Ta -1.59 1.86 -1.02; Ni -0.61 -2.49 -0.75; Ta 1.45 2.25 -0.33; Ta 1.43 -2.11 0.98; Ni -1.36 -0.69 -2.27; Ni -1.13 -2.04 1.69; Ni -0.52 2.63 1.28; Ta -2.88 -0.75 0.09; Ta 1.73 0.94 2.30; Ni 2.40 1.29 -2.21; Ta 0.10 1.34 -3.28"}, "host_atoms_displaced_over_1_Å_at_the_start": {"Ni": 11, "Ta": 7}, "rise_in_the_cell's_pressure_on_insertion_GPa": 2.86, "estimated_change_at_a_relaxed_volume_eV": {"solution_energy": -0.16, "barrier": -0.05}, "at_the_top": {"neighbours": {"Ni": {"count": 3, "shortest_Å": 2.76, "mean_Å": 2.96}, "Ta": {"count": 7, "shortest_Å": 2.51, "mean_Å": 2.74}}, "charge_e": -0.51, "volume_Å³": 18.2, "moment_μB": 0.0, "atoms_near": "Ta 0.56 0.43 2.41; Ta -0.23 -1.37 -2.10; Ta -0.78 2.32 -0.90; Ta 0.14 -2.53 0.92; Ta 2.57 -0.74 0.65; Ni 0.93 1.23 -2.29; Ta -2.19 -0.42 1.81; Ni -1.84 1.94 1.32; Ni 2.22 -0.79 -2.06; Ta -2.93 0.72 -1.04; Ni -1.93 -2.66 -0.67; Ni 1.98 -2.72 -0.92; Ni 1.47 3.10 -0.73"}, "moving_most_across_the_top": "the guest", "at_the_end": {"neighbours": {"Ni": {"count": 4, "shortest_Å": 2.56, "mean_Å": 2.81}, "Ta": {"count": 10, "shortest_Å": 2.55, "mean_Å": 3.01}}, "charge_e": -0.36, "volume_Å³": 17.6, "moment_μB": 0.0}, "jump_Å": 2.18, "neighbours_left_behind": 5, "other_atoms_that_moved_over_1_Å": ["Ta 1.4", "Ni 1.2"], "band": [[0.0, 0.0], [0.0, 0.11], [0.1, 0.37], [0.6, 1.07], [0.9, 1.53], [1.2, 1.71], [1.4, 1.87], [1.4, 1.93], [1.8, 1.87], [2.1, 1.62], [2.2, 1.56]], "other_bands'_tops_eV": ["1.93", "2.07", "2.12 (unfinished)", "2.14 (unfinished)", "2.67 (unfinished)"], "moved_with_spin": false, "rise_in_the_cell's_pressure_from_start_to_top_GPa": 0.44}}], "run_times": ["a search for paths on the learned potential PET-MAD-S 1.6 (101 atoms): 2,866 s on 16 vCPUs (Intel Xeon).", "r²SCAN relaxations and elastic bands in our DFT code, for a guest in a void, 12 runs (101 atoms): 76 to 183 s each on one H200.", "searches for saddles and their ends with a learned potential, and not DFT, 6 runs (101 atoms): 69 to 184 s each on one shared H100.", "searches for lower electronic states, and single points in r²SCAN, PBEsol and RPBE, in our DFT code, 8 runs (100 to 101 atoms): 58 to 216 s each on one H200.", "r²SCAN relaxation of an element's crystal in our DFT code (1 atoms): 9 s on 8 vCPUs (AMD EPYC).", "PBEsol relaxation of an element's crystal in our DFT code (1 atoms): 7 s on 8 vCPUs (AMD EPYC).", "RPBE relaxation of an element's crystal in our DFT code (1 atoms): 6 s on 8 vCPUs (AMD EPYC).", "searches for lower electronic states, and single points in r²SCAN, PBEsol and RPBE, in our DFT code (100 atoms): 60 s on one H100."]}